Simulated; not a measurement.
{"formula": "Li3GaSiO5", "space_group": "Pna2_1", "property": "relaxed structure and formation energy", "method": {"name": "r²SCAN", "program": "dft", "known_error": "On oxides and halides in our tests, it missed measured formation enthalpies by 0.07 eV per atom and volumes by 1% on average. Its competing phases and elements may have used any of our builds. Put on one zero, their energies agreed within 0.13 meV per atom in nine of ten, but about one magnetic run in fifty ended in another state."}, "notes": ["A learned potential took the relaxation's first steps, and DFT finished it. No distortion of lower symmetry was looked for, except any that an order of spins or orbitals brings, so the crystal may be unstable against one.", "The hull is built from a list of measured and predicted phases of these elements, in the same method. Most of those were relaxed by a learned potential and then loosely by DFT, which in a few left the potential's cell as it was.", "A label such as Li1 counts that element's sites, in the structure's order.", "The formation energy is relative to bcc Li, α-Ga, diamond Si and O₂ molecules.", "Our list of phases has no other structure of this formula, so none was compared.", "The gap in r²SCAN is typically 20 to 30% too narrow, by our tests."], "structure": {"cell": {"a": 5.376, "b": 15.544, "c": 4.846}, "sites": [["Li", "4a", 0.1647, 0.0053, 0], ["Li", "4a", 0.167, 0.593, 0.0032], ["Li", "4a", 0.1776, 0.1952, 0.0035], ["Ga", "4a", 0.1684, 0.8009, 0.0049], ["Si", "4a", 0.1665, 0.4024, 0.9997], ["O", "4a", 0.119, 0.6015, 0.4017], ["O", "4a", 0.1597, 0.2034, 0.4076], ["O", "4a", 0.1821, 0.3949, 0.3427], ["O", "4a", 0.1838, 0.9859, 0.3994], ["O", "4a", 0.1867, 0.8132, 0.3876]], "relaxed_in": "r²SCAN", "before_relaxation": {"source": "a calculated one from the Materials Project", "space_group": "Pna2_1", "cell": {"a": 5.433, "b": 15.742, "c": 4.906}, "sites": [["Li", "4a", 0.1652, 0.005, 0], ["Li", "4a", 0.1668, 0.5926, 0.0033], ["Li", "4a", 0.1763, 0.1951, 0.0027], ["Ga", "4a", 0.1708, 0.8007, 0.0039], ["Si", "4a", 0.166, 0.4022, 0.9982], ["O", "4a", 0.1198, 0.6015, 0.4021], ["O", "4a", 0.1576, 0.2033, 0.4071], ["O", "4a", 0.1819, 0.3947, 0.341], ["O", "4a", 0.1838, 0.9856, 0.3998], ["O", "4a", 0.1878, 0.813, 0.3862]]}}, "values": {"formation_energy_eV_per_atom": -2.535, "energy_above_hull_meV_per_atom": 0, "cohesive_energy_eV_per_atom": 5.18, "band_gap_eV": 4.55, "gap_is_direct": false, "least_direct_gap_eV": 4.69, "density_g_per_cm3": 3.26, "volume_Å3_per_atom": 10.12, "magnetic_order": "none", "dimensions_of_bonding": 3, "is_polar": true, "nearest_neighbours_Å": {"Si–O": 1.6, "Ga–O": 1.83, "Li–O": 1.89}, "neighbours": {"Li1, Li2 and Li3": "4 O at 1.89 to 2.05 Å [LiO₄ tetrahedron, angles 103 to 119°]", "Ga": "4 O (1 at 1.83, 2 at 1.84 and 1 at 1.87 Å) [GaO₄ tetrahedron]", "Si": "4 O at 1.60 to 1.69 Å [SiO₄ tetrahedron, angles 104 to 115°]", "O1 and O4": "1 Si at 1.60 to 1.61 Å and 3 Li at 1.89 to 1.96 Å", "O2": "2 Ga at 1.83 and 1.84 Å and 2 Li at 1.97 and 2.01 Å", "O3 and O5": "1 Si at 1.67 to 1.69 Å, 1 Ga at 1.84 to 1.87 Å and 2 Li at 2.04 to 2.05 Å"}, "shortest_distances_of_other_pairs_Å": {"Li–Li": 2.91, "Li–Si": 2.96, "Ga–Si": 3.0, "Li–Ga": 3.04, "Ga–Ga": 3.12}, "lowest_mixture_of_other_formulas": [{"formula": "Li2SiO3", "space_group": "Cmc2_1", "share_of_atoms": 0.6, "formation_energy_eV_per_atom": -2.734, "structure_is_from": "the Materials Project"}, {"formula": "LiGaO2", "space_group": "Pna2_1", "share_of_atoms": 0.4, "formation_energy_eV_per_atom": -2.217, "structure_is_from": "the Materials Project"}], "energy_above_that_mixture_meV_per_atom": -8}, "notes_on_the_results": {"notes": ["Through its 4 O, Li1 shares corners with 7 Li (Li–O–Li 96 to 106°), 1 Ga and 4 Si. Through its 4 O, Li2 shares corners with 6 Li (Li–O–Li 96 to 106°), 3 Ga and 3 Si. Through its 4 O, Li3 shares corners with 5 Li (Li–O–Li 99 to 104°), 4 Ga and 3 Si. Through its 4 O, Ga shares corners with 8 Li, 2 Ga (Ga–O–Ga 117°) and 2 Si. Through its 4 O, Si shares corners with 10 Li and 2 Ga.", "The relaxed crystal is itself among the listed phases, one from the Materials Project, and the Materials Project or the COD lists a sample in its space group.", "No moments survive from a start with parallel spins.", "The band gap is indirect, from a point near k = (0, 0, 0.47) to Γ. The least direct gap lies at Γ. Here k is in the reciprocal axes of the conventional cell."]}, "run_times": {"relaxation_and_ground_state": ["The learned potential PET-MAD, first guess at the structure, which DFT may not use (40 atoms): 15 s on 4 vCPUs (AMD EPYC).", "r²SCAN single point, 2 runs (40 atoms): 16 s (24 k-points, spin-polarised) and 22 s (100 k-points) on 16 vCPUs (AMD EPYC).", "r²SCAN relaxation (40 atoms, 24 k-points, 4 steps): 15 s on 16 vCPUs (AMD EPYC).", "r²SCAN single point with band energies, 2 runs (40 atoms, 24 k-points): 20 s (bands at 27 k-points) and 26 s (bands at 58 k-points) on 16 vCPUs (AMD EPYC).", "r²SCAN single point with band energies (40 atoms, 24 k-points, bands at 7 k-points): 27 s on 4 vCPUs (AMD EPYC).", "Together these used 29 vCPU-minutes."]}}